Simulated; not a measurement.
{"material": "amorphous Ti₇₀Si₁₅Ge₉La₆ oxide", "nominal_atomic_percent": {"Ge": 3.03, "La": 2.02, "O": 66.33, "Si": 5.05, "Ti": 23.57}, "how_its_cells_were_made": "The learned potential PET-MAD-S 1.6 cooled 6 melts of about 99 atoms (starting temperature 2700 to 3300 K) at 60 to 72 K/ps, with its pressure corrected to DFT's, to 45% of their starting temperature, and then to 300 K in a few ps. VASP, in r²SCAN+rVV10 without spin, then relaxed each glass's atoms and volume at 0 K. Springs kept the hot anions from pairing. So fast a quench leaves more disorder than a real glass has, and the composition may really crystallise or unmix.", "cell": "Number 3 of 6. One cell's values scatter about the glass's.", "atoms_in_the_cell": {"Ge": 3, "La": 2, "O": 65, "Si": 5, "Ti": 23}, "structure": {"method": "A learned potential's quench, last relaxed in r²SCAN+rVV10 by our DFT code.", "cubic_cell_side_angstrom": 10.631, "positions_angstrom": {"Ge": [[8.7, 2.36, 2.89], [6.74, 8.24, 7.22], [0.61, 8.94, 5.85]], "La": [[9.77, 9.2, 2.16], [4.08, 5.45, 6.53]], "O": [[9.13, 4.87, 0.89], [5.48, 6.69, 5.09], [1.59, 9.1, 7.22], [2.46, 0.28, 5.58], [7.94, 1.37, 6.05], [1.1, 0.14, 2.44], [4.28, 2.22, 9.82], [9.77, 9.8, 5.79], [5.28, 9.62, 10.63], [7.0, 8.86, 8.88], [4.34, 9.16, 4.16], [2.8, 6.62, 4.74], [9.2, 7.42, 0.27], [2.87, 8.79, 2.09], [5.0, 2.7, 1.61], [8.98, 0.75, 3.5], [2.28, 2.55, 1.46], [2.31, 3.45, 6.24], [9.26, 3.93, 3.48], [3.72, 7.4, 0.01], [6.91, 2.79, 3.28], [1.16, 8.71, 4.19], [8.09, 2.35, 1.18], [8.3, 5.62, 8.98], [8.4, 4.29, 6.67], [7.78, 6.92, 6.79], [9.0, 2.3, 8.94], [0.32, 4.92, 7.5], [4.18, 5.74, 2.74], [6.27, 2.25, 7.69], [2.3, 6.38, 8.03], [6.63, 5.37, 1.6], [3.84, 3.37, 3.78], [2.33, 1.19, 8.27], [3.08, 0.3, 0.32], [9.06, 10.56, 0.04], [6.31, 0.37, 4.38], [6.13, 4.93, 7.64], [10.37, 2.37, 1.82], [1.03, 6.11, 10.54], [5.49, 7.82, 2.34], [10.49, 7.39, 8.59], [0.39, 7.13, 6.07], [3.73, 4.91, 0.55], [6.15, 6.86, 10.33], [0.54, 4.85, 4.99], [7.43, 9.34, 1.48], [10.44, 2.58, 6.45], [10.29, 6.66, 2.97], [5.57, 0.39, 2.13], [6.58, 0.98, 10.19], [6.6, 3.9, 10.19], [3.29, 9.17, 9.05], [3.47, 0.93, 3.38], [5.11, 7.66, 7.61], [1.31, 2.31, 3.92], [4.75, 1.97, 5.44], [7.0, 9.69, 6.34], [1.73, 3.66, 9.68], [4.75, 10.55, 7.29], [0.81, 8.7, 0.17], [3.95, 4.48, 8.62], [0.62, 1.25, 10.31], [1.54, 4.98, 2.63], [7.85, 8.99, 3.86]], "Si": [[0.74, 6.49, 7.58], [7.64, 5.45, 7.49], [1.16, 1.76, 2.39], [0.73, 3.89, 6.3], [0.07, 7.35, 10.2]], "Ti": [[2.71, 9.91, 3.57], [6.26, 9.47, 2.97], [9.53, 1.68, 10.55], [8.25, 10.42, 5.01], [10.22, 4.9, 2.31], [5.27, 1.81, 3.48], [4.92, 8.26, 9.41], [6.61, 3.54, 1.38], [3.14, 4.14, 2.26], [1.05, 6.38, 4.25], [2.93, 10.38, 7.48], [8.76, 2.59, 7.15], [2.26, 1.93, 9.96], [5.47, 3.42, 8.86], [2.64, 9.11, 0.3], [7.88, 5.99, 0.03], [7.28, 9.97, 10.37], [2.55, 5.21, 9.73], [2.79, 2.05, 4.98], [4.92, 0.9, 0.39], [4.98, 6.41, 1.16], [4.41, 7.27, 3.9], [5.94, 0.92, 6.4]]}}, "density": {"method": "The volume that VASP's r²SCAN+rVV10 gave after the learned potential's quench.", "known_error": "It was 4% from the measured density (root mean square) in 45 oxide glasses and dense films.", "g_per_cm3": 3.84}, "thermal_conductivity": {"method": "Calculated by the harmonic theory of Allen and Feldman, in r²SCAN+rVV10 without spin, by our plane-wave PAW DFT code. That relaxed the cell's atoms again at its volume, to 0.003 eV/Å, and found its force constants by perturbation theory, at 500 eV and Γ. They were interpolated to 4×4×4 wavevectors, with the long-ranged forces of the Born charges. A mode's diffusivity sums its couplings to the others by the heat flux, and we gave that sum's delta function a Gaussian's standard deviation of 1.3 meV, which is four spacings of the lower half of the modes. The modes have Bose–Einstein statistics, and the structure is frozen at every temperature. Anharmonicity, the long free paths of sound waves, any electrons' heat and a film's interfaces are left out.", "known_error": "It usually reads low, and it failed its check on films. For about 55 bulk oxide glasses at room temperature, it gave a median 0.8 of the measured value, and 0.65 to 1.1 for eight in ten. About a quarter of those were measured as diffusivities, which we multiplied by our own heat capacities. For 19 oxide and nitride films the median was 0.8 too, but that range was 0.5 to 1.6, and it predicted the changes between one laboratory's films no better than assuming none. In–Zn and In–Ga–Zn oxides read 0.45 to 0.75, and no oxide of Hf or Zr could be checked. Other temperatures are nearly unchecked, and the cold values can be much lower still, as Si₃N₄'s was at 100 K.", "at_300_k_w_per_m_k": 0.962, "along_x_y_and_z_at_300_k_w_per_m_k": [0.98, 0.946, 0.962], "by_temperature_w_per_m_k": {"100 K": 0.451, "150 K": 0.644, "200 K": 0.785, "250 K": 0.887, "300 K": 0.962, "400 K": 1.06, "500 K": 1.12, "600 K": 1.15}}, "dielectric_response": {"method": "Perturbation theory in r²SCAN+rVV10 by our DFT code, on a shifted 2×2×2 mesh, with the ions' part from the harmonic modes at Γ. One soft mode can dominate that part in a cell.", "known_error": "These weren't themselves checked against measurements. In 356 oxide cells both constants were a median 2% above those of a method in VASP, whose static constant erred by about 25% against measured oxides. That one was 1.6 to 1.8 times too high for five of nine films with much La or Zr, and only 0.4 to 0.6 of the four highest measured constants, those of Nb₂O₅, SrTa₂O₆, LaLuO₃ and a bismuth borate.", "electronic_dielectric_constant": 4.49, "static_dielectric_constant": 22.5, "mean_born_charges_e": {"Ge": 4.0, "La": 4.45, "O": -2.37, "Si": 3.85, "Ti": 4.95}}, "run_times": ["r²SCAN+rVV10 relaxation, perturbation theory with a field and Allen–Feldman sums in our DFT code (98 atoms): 562 s on 16 vCPUs (AMD EPYC)."]}